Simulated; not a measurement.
{"formula": "HfTi4Nb2", "space_group": "R-3m", "property": "magnetic ground state among collinear orders", "method": {"name": "r²SCAN", "program": "dft", "known_error": "On metals with no moment on V to Ni or in an f shell in our tests, it told rightly whether a magnet has a net moment or is an antiferromagnet in 4 of 7, gave moments to 7 of 18 that have no magnetic order, and made weak magnets' moments several times too large. Its competing phases and elements may have used any of our builds. Put on one zero, their energies agreed within 0.13 meV per atom in nine of ten, but about one magnetic run in fifty ended in another state."}, "notes": ["The moments are spins alone, and a site's is that within a sphere whose radius is about 0.4 of its atom's shortest bond.", "A label such as Ti1 counts that element's sites, in the structure's order.", "The values with spin–orbit coupling rest on a further run, with no atom moved and the spins started along c. All the others leave it out.", "r²SCAN can give a metal moments that are too large, or that the real one lacks, and can choose the wrong order."], "caution": "Some of these results are doubtful; see the notes after them.", "values": {"magnetic_order": "antiferromagnetic", "kind_of_order_is_decided_in_this_method": true, "net_moment_μB_per_formula_unit": 0.0, "site_moments_μB": {"Ti1": [1.11, -1.11], "Ti2": [0.72, -0.72], "Nb": [0.3, -0.3]}, "with_spin_orbit": {"sizes_of_spin_moments_μB": {"Ti": {"from": 0.72, "to": 1.11}, "Nb": 0.29}}, "without_it_on_the_same_k_points": {"sizes_of_spin_moments_μB": {"Ti": {"from": 0.71, "to": 1.11}, "Nb": 0.29}}, "list_of_orders": [{"order": "the ground state's order (spins opposed in all of the Nb–Ti1 pairs at 2.74 Å, none of the Ti1–Ti2 pairs at 2.83 Å, none of the Nb–Nb pairs at 2.85 Å, all of the Nb–Ti2 pairs at 2.89 Å and all of the Ti1–Ti2 pairs at 2.98 Å)", "energy_meV_per_magnetic_atom": -6.6}, {"order": "parallel spins", "energy_meV_per_magnetic_atom": 0}, {"order": "spins opposed in none of the Nb–Ti1 pairs at 2.74 Å and all of the Nb–Nb pairs at 2.85 Å (1.0 μB on only half of the Ti and 0.5 μB on Nb)", "energy_meV_per_magnetic_atom": 21}]}, "structure": {"cell": {"a": 4.672, "c": 20.427}, "sites": [["Hf", "3a", 0, 0, 0], ["Ti", "6c", 0, 0, 0.2833], ["Ti", "6c", 0, 0, 0.4289], ["Nb", "6c", 0, 0, 0.1473]], "relaxed_in": "r²SCAN", "starting_structure": "a calculated one from the Alexandria database"}, "ground_state": {"method": "r²SCAN", "program": "dft", "energy_above_hull_meV_per_atom": 81}, "notes_on_the_results": {"notes": ["By their coarse meshes of k-points, the list's energies can be several meV off.", "Spins are parallel out to 2.90 Å, and opposed in all of the Ti1–Ti2 pairs at 2.97 Å and in all of the Ti1–Ti1 pairs at 3.38 Å.", "This is the lowest state found from 20 collinear starts. The list's distances and energies, per Ti, are from rougher runs with fewer k-points, on the structure relaxed from parallel spins. With the two compared states relaxed and with the full k-points, this state lies 12.7 meV per Ti below parallel spins. The list leaves out further states, from +31 up."]}}